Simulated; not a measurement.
{"property": "adsorption energy", "adsorbate": "H", "adsorbate_name": "hydrogen atom", "adsorbate_formula": "H", "surface": "dried amorphous SiO₂, with strained, exposed Si and 1.4 free OH per nm²", "series": ["Adsorption of single atoms on dried amorphous SiO₂, with strained, exposed Si and 1.4 free OH per nm², changing the element", "Adsorption of H on amorphous SiO₂, changing how the surface is ended"], "definition": "The energy of the slab with one adsorbate, less those of the relaxed clean slab and the free adsorbate, so that a negative one means binding. It has no zero-point, thermal or spin–orbit term.", "method": "Plane-wave PAW DFT, with a dipole correction and Gaussian smearing of 0.01 eV, extrapolated to none. r²SCAN+rVV10 relaxed the slabs at a cutoff of 570 eV with the Γ point. rev-vdW-DF2, RPBE-D3, HSE06-D3 and ωB97M-V are self-consistent single points on those structures, at 510 eV (570 for ωB97M-V). D3 is the dftd3 library's, with zero damping for RPBE and Becke–Johnson damping for HSE06. The free adsorbate is in a box, at Γ. The DFT code's cutoffs are the middle of a smooth edge, and its single points have its search for lower electronic states. Its runs with the adsorbate are spin-polarised, with the total moment held.", "slab": "The slab was cut from a glass that the learned potential PET-MAD-S 1.6 quenched from the melt, and that r²SCAN+rVV10 relaxed to zero stress. Its lower part is held, and the cut bonds there are capped with H or OH. That potential chose which silanols to condense, and annealed the top, and r²SCAN+rVV10 then chose among several forms. Its cell has 58 O, 29 Si and 8 H, and one adsorbate on one side, which is 0.69 per nm².", "search": "The learned potential PET-MAD with D3 proposed poses from 64 starts and 8 further moves. DFT took a few steps in 10 trials, and went on to relax 2. The search didn't look for reactions with the surface or for sites beneath it, which may lie lower. Starts were put in contact, so a barrier may lie between the gas and a structure here.", "known_errors": "Against 14 measured energies of small molecules on hydroxylated silica, r²SCAN+rVV10 failed our check. It missed them by 0.51 eV on average (95% of their mean), mostly binding too strongly, and changes between like cases by 0.30 eV (326%). The other methods' errors in the energies were 83% in rev-vdW-DF2, 78% in RPBE-D3, 101% in HSE06-D3 and 93% in ωB97M-V. All but one of those cases set a powder against the best site of a small patch of glass, which has deep hollows and strained Si. They leave out additions across a Si–O bond, by a rule made after the first results. On quartz, the one crystal, r²SCAN+rVV10's error was 5%. None of those adsorbates was a radical or a reactive fragment. In 76 adsorptions of molecules on silicon and, less often, its oxide and nitride, mostly weak ones, the mean differences from our values corrected to CCSD(T) were 8% (0.05 eV) for r²SCAN+rVV10, 10% for rev-vdW-DF2, 12% for ωB97M-V, 15% for RPBE-D3 and 17% for HSE06-D3. In 70 random cases, two searches that were at least as thorough as this one differed by over 0.05 eV in five (by up to 1.2 eV, or about 50%), and in a sixth only one of them found a minimum with the molecule whole. So a lower structure is missed in a few per cent or more. In 25 cases, 1.3 to 2 times the area moved the energy by 0.02 eV on average (1%), and 0.19 at most. In 27 cases on nine crystalline faces, a slab half as thick again moved it by 0.01 eV on average (1%) and 0.08 at most, but on rutile TiO₂(110) the thickness moved it by up to 0.3 eV (12%). ", "notes": ["This is one patch of 1.5 nm² of one glass, whose sites differ from each other and from other patches'. It has strained small rings, and hollows about 5 Å deep. Its two silanols are a vicinal pair, with no hydrogen bond. One top Si is strongly flattened, and may be unusually reactive.", "The energies here count from a higher, metastable form."], "adsorption_energy_eV": {"r²SCAN+rVV10": -1.53, "rev-vdW-DF2": -1.57, "RPBE-D3": -1.62, "HSE06-D3": -1.48, "ωB97M-V": -1.32}, "agreement": "The 5 functionals agree on the sign. They span 0.30 eV, or 20% of r²SCAN+rVV10's value.", "the_same_from_half_of_H2_eV": {"r²SCAN+rVV10": 0.81, "rev-vdW-DF2": 0.86, "RPBE-D3": 0.67, "HSE06-D3": 0.78, "ωB97M-V": 1.03}, "in_r²SCAN+rVV10": {"geometry": {"about": "A bond here is a distance within 0.4 Å of the sum of two covalent radii, or 0.3 Å with H.", "binding": "It is bonded to 1 O of the surface. Within the slab 1 Si–O bond opened.", "bonds_to_the_surface": {"adsorbate H to surface O (which had bonds to 2 Si)": {"ang": [0.96], "bond_index_ICOBI": [0.78]}}, "height_of_its_lowest_H_over_the_outermost_O_ang": -1.03, "largest_move_in_the_slab_but_for_H_ang": {"O": 0.97}, "shortest_distance_to_its_periodic_images_ang": 12.04}, "parts_of_the_energy_eV": {"straining_the_slab": 4.04, "joining_the_two_in_those_shapes": -5.57}, "rVV10's_term_within_the_whole_eV": -0.03, "bader_charges_e": {"net_on_the_adsorbate's_atoms": 0.62, "at_its_closest_bonds_before_and_after": {"surface O (which had bonds to 2 Si)": [-1.66, -1.46]}}, "shift_of_the_vacuum_level_on_adsorption_eV": -0.18, "moments_muB": {"free_adsorbate": 1.0, "clean_slab": 0.0, "slab_with_the_adsorbate": 1.0, "of_which_on_the_adsorbate_by_hirshfeld": 0.0, "largest_on_an_atom_of_the_slab": {"Si": 0.73}}, "vibrations": {"about": "Harmonic and unscaled. The slab is fixed. Modes against the surface are rough, and those under 100 cm⁻¹ aren't listed.", "adsorbed_per_cm": [3650, 882, 429], "change_of_zero_point_energy_on_adsorption_eV": 0.31}, "other_relaxed_structures": [{"binding": "It is bonded to 1 O of the surface. Within the slab 1 Si–O bond opened.", "closest_bonds": ["adsorbate H to surface O (which had bonds to 2 Si), 0.96 Å"], "energy_from_the_same_zero_eV": -1.33}], "structure": {"about": "In Å, from the slab's nearest atom, with z along the outward normal.", "cell_ang": [[12.048, 0.0, 0.0], [-0.184, 12.041, 0.0], [0.0, 0.0, 27.0]], "adsorbate": ["H 0.09 -0.73 0.62"], "nearest_atoms_of_the_slab": ["O 0.00 0.00 0.00", "O 1.27 -2.51 1.03", "Si 0.92 -0.12 -1.35", "O 2.05 -1.27 -1.12", "Si 2.65 -2.03 0.19", "O -0.02 -0.49 -2.62", "Si 0.56 -4.02 0.81", "O 1.66 1.29 -1.63", "Si -1.76 2.33 0.60", "O 3.79 -0.99 0.79", "O -1.05 -4.25 0.98", "O -0.75 2.75 -0.64", "O -2.56 0.01 -1.99", "Si -1.55 -0.94 -2.85", "O -1.73 -2.45 -2.29", "O -3.14 1.38 0.49"]}}, "orbital_levels_from_the_vacuum_eV": {"about": "A thin slab's edges differ from a thick crystal's, and may be those of either face. An empty level within 1.2 eV of the vacuum is left out.", "r²SCAN+rVV10": {"clean_slab_over_the_whole_zone": {"highest_filled": -8.0, "lowest_empty": -2.19}, "free_adsorbate": {"highest_filled": -7.98}, "with_the_adsorbate_on_the_mesh": {"highest_filled": -5.92, "lowest_empty": -3.0, "shares_of_those_on_the_adsorbate": [0.01, 0.02]}}, "HSE06": {"clean_slab_over_the_whole_zone": {"highest_filled": -8.93, "lowest_empty": -2.01}, "free_adsorbate": {"highest_filled": -8.71}, "with_the_adsorbate_on_the_mesh": {"highest_filled": -6.4, "lowest_empty": -2.94, "shares_of_those_on_the_adsorbate": [0.01, 0.02]}}}, "runs_below": "They are those on the slab with its adsorbate, and any that ran out of memory. The references' had like inputs, and are left out with their warnings. The first steps were stopped after six on purpose, which the DFT code can call a failure.", "run_times": ["search for poses with the learned potential PET-MAD-S 1.6.0 and D3 (96 atoms): 1,016 s on 16 vCPUs (AMD EPYC).", "r²SCAN+rVV10 first steps from several poses in the DFT code, 3 runs (96 atoms): 189 to 422 s each on 8 vCPUs (AMD EPYC).", "r²SCAN+rVV10 relaxation, 2 runs (96 atoms): 158 to 186 s each on 8 vCPUs (AMD EPYC).", "r²SCAN+rVV10 forces at displaced structures, for vibrations, in the DFT code (96 atoms): 289 s on 8 vCPUs (AMD EPYC).", "r²SCAN+rVV10 single point, 2 runs (96 atoms): 109 to 285 s each on 8 vCPUs (AMD EPYC).", "rev-vdW-DF2 and RPBE single points (96 atoms): 102 s on 8 vCPUs (AMD EPYC).", "HSE06 single point (96 atoms): 20 s on one H200.", "ωB97M-V single point (96 atoms): 30 s on one H200."]}